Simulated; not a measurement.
{"formula": "CrOF3", "space_group": "P4_1", "property": "lattice thermal conductivity", "of": {"temperature_K": 600}, "method": {"name": "the phonons' Boltzmann equation with three-phonon, four-phonon and isotope scattering but none by spins, and wave-like tunnelling between branches, on forces from r²SCAN+U", "program": "The DFT code, phono3py 4.13 and FourPhonon 1.3, with our own scripts for the force constants", "known_error": "In our tests near 300 K, some in PBEsol, crystals that were too anharmonic for this method or had imaginary modes came out at 0.3 to 4 times the measured value."}, "notes": ["The crystal is taken as perfectly ordered, and any mixing of its elements on one kind of site, as in a solid solution, would usually lower the conductivity, and greatly if their masses differ widely.", "The forces are those of the ferromagnetic state that was calculated, at 0 K. Heat that the spins carry is left out, and so is their scattering of phonons. That scattering would lower the lattice's part, above all where the spins are disordered. In our test at 300 K, MnF₂, MnO and MnTe, and NiO and Fe₂O₃ with a U, came out at 0.7 to 1.4 times their measured conductivities, but Cr₂O₃ at 3.4 times.", "An element's sites are numbered in the order in which the structure lists them.", "Wavevectors q are in the reciprocal axes of the conventional cell.", "The remaining notes are on the crystal's structure and ground state.", "In our tests on five chlorides and bromides, the gap in r²SCAN with a U was up to 1.5 eV too narrow. We have tested no fluoride, whose gap may be several eV too narrow.", "r²SCAN+U can choose the wrong magnetic order, or give one to a crystal that really has none."], "caution": "Some of these results are doubtful; see the notes after them.", "values": {"conductivity_W_per_m_K": null}, "structure": {"cell": {"a": 5.152, "c": 8.871}, "sites": [["Cr", "4a", 0.0713, 0.3883, 0], ["O", "4a", 0.1827, 0.5792, 0.4143], ["F", "4a", 0.0651, 0.8183, 0.6621], ["F", "4a", 0.0771, 0.6489, 0.1241], ["F", "4a", 0.2944, 0.5554, 0.8768]], "relaxed_in": "r²SCAN+U (U = 1 eV on Cr)", "starting_structure": "a calculated one from the Materials Project"}, "ground_state": {"method": "r²SCAN+U", "program": "dft", "energy_above_hull_meV_per_atom": 165, "magnetic_order": "ferromagnetic"}, "notes_on_the_results": {"notes": ["The conductivity isn't settled, since at 600 K the calculated widths of its phonons are on average 8.9% of their frequencies, and we trust this perturbation theory only up to 8%. Without four-phonon scattering, whose calculated rates are unsure once they are so high, the mean width would be 5.3%. The fitted force constants give no imaginary phonon.", "The solution itself came to 1.00 W/(m K), as a mean over directions. That and the figures below may be far off, and count as no values. In our tests, crystals that were too anharmonic mostly came out at 0.4 to 0.9 times their measured conductivities, but CuI at 4 times. The force constants were fitted to the forces in 70 randomly displaced supercells, with Born charges found by perturbation theory with PBEsol+U, on the crystal as relaxed in that, with a U of 2.8 eV on Cr.", "By direction, the solution came to 0.96 W/(m K) in the plane of a and b, and 1.08 along c.", "The heat capacity is 3.23 MJ/(m³ K). In displacements as large as classical thermal motion's, the cubic forces are 24% of the harmonic ones. The strongest bonds set that figure, which says little of a loosely held atom. Over all the modes, most of which carry little heat, the phonons' widths are on average 8.9% of their frequencies, and would be 5.3% without four-phonon scattering. Four-phonon collisions make 29% of the scattering of those that carry the heat.", "Half of the heat is carried by phonons below 57 cm⁻¹, and nine tenths below 399, in a spectrum that reaches 1088 and whose widest gap runs from 745 to 1077. Half is carried by free paths of over 2.4 nm, in modes that hold 1.2% of the heat capacity. Half is carried by phonons that are faster than 2.4 km/s, and half by those that live longer than 1.0 ps. These medians follow whichever modes still carry the heat, so more scattering can raise them.", "By frequency, in steps of 100 cm⁻¹ from zero, the shares of the heat are 75, 8, 2, 4, 4 and 2%, with 4% above 600. By branch, counted from the lowest at each wavevector, the first 6 carry 24, 22, 12, 14, 3 and 1%, and the other 54 together 25%.", "These are the 8 modes with the largest shares of the heat on this mesh of 405 wavevectors, each with its number of equivalent wavevectors, its frequency, speed and lifetime, and their joint share: branch 2 at q = (1/9, 0, 0), ×4, 23 cm⁻¹, 4.1 km/s, 3.6 ps, 4.0%; branch 1 at q = (1/9, 0, 0), ×4, 21 cm⁻¹, 3.0 km/s, 5.0 ps, 3.1%; branch 3 at q = (1/9, 0, 0), ×4, 24 cm⁻¹, 4.2 km/s, 2.3 ps, 2.8%; branch 1 at q = (1/9, 0, 1/5), ×8, 26 cm⁻¹, 2.8 km/s, 2.9 ps, 2.7%; branch 2 at q = (1/9, 0, 1/5), ×8, 31 cm⁻¹, 2.8 km/s, 3.0 ps, 2.7%; branch 4 at q = (0, 0, 1/5), ×2, 36 cm⁻¹, 4.5 km/s, 3.6 ps, 2.7%; branch 2 at q = (1/9, 1/9, 1/5), ×8, 38 cm⁻¹, 2.9 km/s, 2.8 ps, 2.6%; branch 4 at q = (1/9, 0, 1/5), ×8, 47 cm⁻¹, 3.7 km/s, 1.5 ps, 2.5%. The modes nearest Γ also stand for the longer waves that the mesh misses, so their shares, and those of the lowest frequencies, depend on the mesh. The four-phonon rates are sampled at random, so the lifetime and share of a mode that is scattered mostly that way can be far off.", "It would be 22% higher without four-phonon scattering, the same with one isotope of each element, and the same by relaxation times, which treat every collision as resisting the flow. Tunnelling between modes gives 54% of it, or 0.54 W/(m K), which is left out of the shares of the heat above. Our own correction for the longest sound waves, which phono3py's mesh samples poorly, gives 6% of the conductivity. In grains of 100 nm, whose walls scatter every phonon, it is 0.98 W/(m K), or 98% as much. Of the heat in those grains, tunnelling aside, half is carried below 58 cm⁻¹ and nine tenths below 410, and the lowest three branches carry 56%. With the bulk crystal's tunnelling, the conductivity within such a grain is 0.93 W/(m K) along a, 0.93 along b and 1.06 along c. Tunnelling isn't calculated again for the mean values without four-phonon scattering, with one isotope of each element and in grains, but is held at 0.54 W/(m K).", "By the fitted force constants, the lowest optical mode at Γ is 24 cm⁻¹, moving the atoms mostly perpendicular to c, with 45% of its kinetic energy on F (33% on F2), 29% on O and 26% on Cr; and the lowest mode of the waves that double the cell, at Z, is 37 cm⁻¹, moving the atoms mostly perpendicular to c, with 43% of its kinetic energy on F (24% on F2), 36% on Cr and 21% on O. Under 40 cm⁻¹ the fit can be off by tens of cm⁻¹, and can hide a weak instability.", "At 600 K its phonons are strongly damped. Heat then also shifts their frequencies, which is left out, and can change the value by a third or more.", "A separate calculation of its harmonic spectrum, by frozen waves, found no imaginary mode at its own wavevectors."]}, "run_times": {"this_property": ["Drawing of randomly displaced supercells: 2 s on 4 vCPUs (AMD EPYC).", "r²SCAN+U single point, 74 runs (spin-polarised): from 21 s (80 atoms, 4 k-points) to 2.4 min (100 atoms, 2×2×2 k-mesh) on 16 vCPUs (AMD EPYC), summing to 57 min.", "PBEsol+U single point, 5 runs (20 atoms, spin-polarised): from 16 s (36 k-points, light settings) to 47 s (150 k-points) on 4 vCPUs (AMD EPYC), summing to 2.4 min.", "PBEsol+U search for the lowest filling of the orbitals, 2 runs (20 atoms, 18 k-points, spin-polarised, light settings): 11 to 42 s each on 4 vCPUs (AMD EPYC).", "PBEsol+U relaxation (20 atoms, 75 k-points, spin-polarised, 7 steps): 26 s on 16 vCPUs (AMD EPYC).", "PBEsol+U single point with band energies, 2 runs (20 atoms, 150 k-points, spin-polarised): 17 s (bands at 18 k-points) and 24 s (bands at 56 k-points) on 16 vCPUs (AMD EPYC).", "PBEsol+U DFPT permittivity and Born charges with their ground state (20 atoms, 75 k-points, 144-point k-mesh for the field's response in a reduced basis, spin-polarised): 2.9 min on 16 vCPUs (AMD EPYC).", "phono3py and FourPhonon, phonon Boltzmann transport with three-phonon scattering and randomly sampled four-phonon processes, after a fit of force constants to given forces (20 atoms, 405 three-phonon q-points): 3.9 min on 16 vCPUs (Intel Xeon).", "Together these used 17 vCPU-hours."]}}